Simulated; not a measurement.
{"formula": "K3(S2O7)(HSO4)", "space_group": "P2_1/c", "property": "spin–orbit splittings at the band edges", "method": {"name": "r²SCAN with spin–orbit coupling", "program": "dft", "known_error": "In our tests on 11 semiconductors with no atom heavier than tellurium, r²SCAN's split-off energies were typically 5% under the measured ones (in Carrier and Wei, arXiv:cond-mat/0403409), while its gaps are usually too narrow, and its spin splittings have had only one test against measurement (Sakano et al., arXiv:1205.3005)."}, "notes": ["The bands, and so the gap, were made self-consistent with spin–orbit coupling, with no atom moved.", "The crystal has an inversion, which with time reversal keeps every level twofold, so no band's spins are split.", "The remaining notes are on the crystal's structure and ground state.", "The gap in r²SCAN is typically 20 to 30% too narrow, by our tests."], "values": {"r²SCAN_gap_without_the_coupling_eV": 6.14, "r²SCAN_gap_with_the_coupling_eV": 6.14, "valence_top_at": "Γ", "conduction_bottom_at": "Γ", "valence_spin_splitting_meV": 0, "valence_spin_splitting_coefficient_α_eV_Å": 0, "conduction_spin_splitting_meV": 0, "conduction_spin_splitting_coefficient_α_eV_Å": 0}, "structure": {"cell": {"a": 13.286, "b": 8.186, "c": 9.678, "beta": 96.91}, "sites": [["K", "4e", 0.0609, 0.0782, 0.2685], ["K", "4e", 0.3124, 0.1147, 0.6485], ["K", "4e", 0.3305, 0.6401, 0.7904], ["H", "4e", 0.4948, 0.0896, 0.0995], ["S", "4e", 0.1019, 0.7289, 0.0112], ["S", "4e", 0.2087, 0.029, 0.947], ["S", "4e", 0.4883, 0.2493, 0.9193], ["O", "4e", 0.0012, 0.6799, 0.9516], ["O", "4e", 0.1088, 0.5931, 0.432], ["O", "4e", 0.1119, 0.7332, 0.6585], ["O", "4e", 0.1708, 0.158, 0.8528], ["O", "4e", 0.1827, 0.6265, 0.971], ["O", "4e", 0.2243, 0.075, 0.0931], ["O", "4e", 0.2908, 0.5644, 0.401], ["O", "4e", 0.3922, 0.1701, 0.3758], ["O", "4e", 0.4235, 0.6481, 0.0884], ["O", "4e", 0.4863, 0.2097, 0.0791], ["O", "4e", 0.4971, 0.0918, 0.8488]], "relaxed_in": "r²SCAN", "starting_structure": "a calculated one from the Materials Project"}, "ground_state": {"method": "r²SCAN", "program": "dft", "energy_above_hull_meV_per_atom": 1, "magnetic_order": "none"}, "notes_on_the_results": {"notes": ["Without the coupling, neither edge is a threefold level that lies clear of the other bands, so no split-off energy is given."]}, "run_times": {"this_property": ["r²SCAN+SOC single point with band energies (72 atoms, 12 k-points, with a search for the band edges over many further k-points): 63 s on 16 vCPUs (AMD EPYC)."]}}